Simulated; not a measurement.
{"material": "amorphous Si₅₀La₃₉Zr₁₁ oxynitride with 20% N", "nominal_atomic_percent": {"La": 14.77, "N": 12.43, "O": 49.71, "Si": 18.93, "Zr": 4.17}, "how_its_cells_were_made": "The learned potential PET-MAD-S 1.6 cooled 6 melts of about 100 atoms (starting temperature 4000 to 4300 K) at 87 to 94 K/ps, with its pressure corrected to DFT's, to 45% of their starting temperature, and then to 300 K in a few ps. VASP, in r²SCAN+rVV10 without spin, then relaxed each glass's atoms and volume at 0 K. Springs kept the hot anions from pairing. So fast a quench leaves more disorder than a real glass has, and the composition may really crystallise or unmix.", "cell": "Number 1 of 6. One cell's values scatter about the glass's.", "atoms_in_the_cell": {"La": 14, "N": 12, "O": 49, "Si": 19, "Zr": 4}, "structure": {"method": "A learned potential's quench, last relaxed in r²SCAN+rVV10 by our DFT code.", "cubic_cell_side_angstrom": 11.181, "positions_angstrom": {"La": [[7.31, 0.31, 5.43], [8.7, 9.9, 1.68], [5.11, 1.28, 9.5], [3.05, 7.03, 2.17], [2.8, 1.86, 5.78], [1.4, 10.78, 2.96], [4.71, 4.93, 6.74], [7.32, 6.08, 1.22], [7.72, 7.07, 5.13], [10.71, 4.81, 10.23], [1.54, 3.49, 2.31], [9.8, 3.84, 6.03], [5.54, 7.93, 9.27], [1.9, 8.78, 6.93]], "N": [[6.65, 10.54, 2.93], [2.72, 7.18, 4.9], [1.42, 5.78, 8.94], [6.09, 2.01, 3.1], [0.83, 5.72, 2.92], [5.95, 3.67, 8.58], [2.6, 5.06, 0.33], [4.23, 5.82, 9.23], [4.81, 8.89, 1.5], [0.08, 8.43, 5.52], [3.95, 3.81, 2.43], [4.95, 8.95, 4.37]], "O": [[0.23, 2.14, 5.98], [6.6, 5.87, 10.23], [9.5, 0.37, 6.98], [0.76, 5.18, 6.19], [9.54, 7.23, 9.18], [6.67, 4.42, 3.26], [1.57, 8.71, 1.85], [4.25, 8.06, 6.94], [4.95, 0.32, 5.66], [3.1, 0.91, 8.24], [9.61, 6.34, 3.88], [7.24, 7.27, 7.74], [0.38, 2.86, 0.35], [8.14, 3.52, 0.71], [8.51, 4.96, 8.69], [4.07, 0.09, 3.22], [1.74, 9.88, 9.13], [7.29, 4.51, 6.42], [8.55, 2.12, 4.7], [7.07, 7.91, 2.82], [2.81, 10.59, 0.46], [2.58, 7.59, 10.62], [5.12, 0.47, 0.91], [0.93, 11.18, 7.17], [4.9, 10.04, 10.12], [9.8, 5.81, 1.16], [10.81, 11.0, 4.87], [10.33, 9.41, 3.09], [11.13, 3.8, 8.17], [0.18, 0.13, 0.81], [1.8, 1.73, 3.72], [0.79, 1.13, 9.59], [8.92, 9.93, 9.36], [4.98, 5.94, 1.24], [8.54, 1.2, 1.65], [9.92, 3.93, 3.08], [9.41, 6.3, 6.65], [8.41, 2.57, 7.83], [5.4, 6.47, 5.13], [5.0, 3.73, 10.98], [6.71, 0.32, 7.95], [2.63, 3.8, 7.26], [10.57, 8.76, 11.02], [4.61, 3.39, 4.98], [9.65, 1.61, 10.46], [2.66, 10.35, 5.17], [8.61, 9.39, 5.12], [7.27, 1.32, 10.41], [7.99, 8.25, 11.13]], "Si": [[8.63, 6.48, 8.03], [5.53, 0.57, 2.51], [5.47, 4.78, 9.78], [0.04, 1.38, 10.99], [8.33, 2.0, 0.24], [4.3, 7.66, 5.33], [7.47, 3.87, 7.91], [5.25, 3.47, 3.46], [1.28, 4.63, 7.68], [4.2, 10.48, 4.68], [5.85, 9.02, 2.84], [9.24, 8.54, 10.13], [1.7, 0.24, 8.62], [10.33, 5.5, 2.67], [4.4, 10.18, 0.49], [10.19, 9.43, 4.72], [10.9, 0.66, 6.26], [4.13, 4.57, 0.95], [2.71, 5.99, 10.04]], "Zr": [[1.39, 9.16, 11.11], [8.08, 2.87, 2.95], [8.45, 0.62, 8.71], [0.75, 6.63, 4.79]]}}, "density": {"method": "The volume that VASP's r²SCAN+rVV10 gave after the learned potential's quench.", "known_error": "It was 4% from the measured density (root mean square) in 45 oxide glasses and dense films.", "g_per_cm3": 4.51}, "thermal_conductivity": {"method": "Calculated by the harmonic theory of Allen and Feldman, in r²SCAN+rVV10 without spin, by our plane-wave PAW DFT code. That relaxed the cell's atoms again at its volume, to 0.003 eV/Å, and found its force constants by perturbation theory, at 500 eV and Γ. They were interpolated to 4×4×4 wavevectors, with the long-ranged forces of the Born charges. A mode's diffusivity sums its couplings to the others by the heat flux, and we gave that sum's delta function a Gaussian's standard deviation of 1.2 meV, which is four spacings of the lower half of the modes. The modes have Bose–Einstein statistics, and the structure is frozen at every temperature. Anharmonicity, the long free paths of sound waves, any electrons' heat and a film's interfaces are left out.", "known_error": "It usually reads low, and it failed its check on films. For about 55 bulk oxide glasses at room temperature, it gave a median 0.8 of the measured value, and 0.65 to 1.1 for eight in ten. About a quarter of those were measured as diffusivities, which we multiplied by our own heat capacities. For 19 oxide and nitride films the median was 0.8 too, but that range was 0.5 to 1.6, and it predicted the changes between one laboratory's films no better than assuming none. In–Zn and In–Ga–Zn oxides read 0.45 to 0.75, and no oxide of Hf or Zr could be checked. Other temperatures are nearly unchecked, and the cold values can be much lower still, as Si₃N₄'s was at 100 K.", "at_300_k_w_per_m_k": 0.63, "along_x_y_and_z_at_300_k_w_per_m_k": [0.647, 0.617, 0.624], "by_temperature_w_per_m_k": {"100 K": 0.359, "150 K": 0.465, "200 K": 0.538, "250 K": 0.59, "300 K": 0.63, "400 K": 0.682, "500 K": 0.715, "600 K": 0.735}}, "dielectric_response": {"method": "Perturbation theory in r²SCAN+rVV10 by our DFT code, on a shifted 2×2×2 mesh, with the ions' part from the harmonic modes at Γ. One soft mode can dominate that part in a cell.", "known_error": "These weren't themselves checked against measurements. In 356 oxide cells both constants were a median 2% above those of a method in VASP, whose static constant erred by about 25% against measured oxides. That one was 1.6 to 1.8 times too high for five of nine films with much La or Zr, and only 0.4 to 0.6 of the four highest measured constants, those of Nb₂O₅, SrTa₂O₆, LaLuO₃ and a bismuth borate.", "electronic_dielectric_constant": 3.61, "static_dielectric_constant": 15.5, "mean_born_charges_e": {"La": 4.09, "N": -2.52, "O": -2.16, "Si": 3.19, "Zr": 4.58}}, "run_times": ["r²SCAN+rVV10 relaxation, perturbation theory with a field and Allen–Feldman sums in our DFT code (98 atoms): 598 s on 16 vCPUs (AMD EPYC)."]}